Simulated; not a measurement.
{"formula": "MgCd5Cl12", "space_group": "C2/m", "property": "effective masses", "method": {"name": "r²SCAN+rVV10 without spin–orbit coupling or phonons, as the bare bands' conductivity masses, averaged over each edge's carriers at 300 K", "program": "The DFT code and BoltzTraP2 26.3.1", "known_error": "We have no test on bands as narrow as its holes', whose masses depend strongly on the functional, and whose real carriers often hop as small polarons, while in our tests the electrons' masses of 12 semiconductors were 8% off HSE06's."}, "notes": ["The layers lie in the ab plane.", "A carrier's mass is the harmonic mean over directions.", "The distance to the next band is the least at one k-point, among the states within 0.1 eV of the edge.", "The calculated cell is nearly 3 copies of a smaller one. That folds the bands, so the next band can be the same one, brought from another wavevector.", "The remaining notes are on the crystal's structure and ground state.", "The gap of a halide in r²SCAN+rVV10 is typically 25 to 35% too narrow, by our tests."], "structure": {"cell": {"a": 6.577, "b": 11.391, "c": 11.857, "beta": 79.35}, "sites": [["Mg", "2a", 0, 0, 0], ["Cd", "2d", 0, 0.5, 0.5], ["Cd", "4g", 0, 0.3333, 0], ["Cd", "4h", 0, 0.1667, 0.5], ["Cl", "4i", 0.2087, 0, 0.3753], ["Cl", "4i", 0.3595, 0, 0.8799], ["Cl", "8j", 0.1197, 0.1597, 0.1201], ["Cl", "8j", 0.2081, 0.3331, 0.3751]], "relaxed_in": "r²SCAN+rVV10", "starting_structure": "a calculated one from the Alexandria database"}, "values": {"electron_mass_mₑ": 0.41, "electron_masses_by_direction_mₑ": {"along a": 0.38, "along b": 0.38, "normal to the ab plane": 0.48}, "electron_mass_within_layers_mₑ": 0.38, "electron_density_of_states_mass_mₑ": 0.4, "effective_density_of_conduction_states_at_300_K_per_cm3": 6.3e+18, "distance_to_the_next_conduction_band_eV": 0.77, "hole_mass_mₑ": 7.5, "hole_masses_by_direction_mₑ": {"at 5° from the normal to the ab plane": 6.0, "at 5° from a": 8.3, "along b": 8.6}, "hole_mass_within_layers_mₑ": 8.4, "hole_density_of_states_mass_mₑ": 19, "effective_density_of_valence_states_at_300_K_per_cm3": 2.2e+21, "distance_to_the_next_valence_band_eV": 0.0}, "ground_state": {"method": "r²SCAN+rVV10", "program": "dft", "energy_above_hull_meV_per_atom": 4, "magnetic_order": "none"}, "run_times": {"this_property": ["r²SCAN+rVV10 single point with band energies, 6 runs (18 atoms, 24 k-points): from 11 s (bands at 39 k-points) to 46 s (bands at 320 k-points) on 16 vCPUs, summing to 2.3 min.", "BoltzTraP2, band interpolation and Boltzmann transport (18 atoms, 11 bands, 698 irreducible k-points): 20 s on 4 vCPUs (AMD EPYC).", "Together these used 38 vCPU-minutes."]}}